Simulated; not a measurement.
{"formula": "RhPb", "space_group": "P6/mmm", "property": "relaxed structure and ground state", "method": {"name": "vdW-DF2", "program": "VASP 6.6.1", "in_general": "The crystal is relaxed with density functional theory in VASP, a plane-wave PAW code, using vdW-DF2, a nonlocal van der Waals functional, with spin. DFT starts from a learned potential's guess (PET-MAD or PET-OMat) where that lies near the starting structure, and from the starting structure too where the guess goes far. A few collinear magnetic orders are tried wherever a moment survives, and the relaxation keeps the starting symmetry unless such an order lowers it. All this is at 0 K, for perfectly ordered crystals, without zero-point energy, spin–orbit coupling or a Hubbard U. VASP gives the energies, forces and stresses, and our own optimiser moves the atoms and the cell, with the stress corrected for the finite cutoff."}, "structure": {"cell": {"a": 5.973, "c": 4.677}, "sites": [["Rh", "3f", 0.5, 0, 0], ["Pb", "1a", 0, 0, 0], ["Pb", "2d", "1/3", "2/3", 0.5]], "relaxed_in": "vdW-DF2", "starting_structure": "a measured one from the Crystallography Open Database", "before_relaxation": {"space_group": "P6/mmm", "cell": {"a": 5.678, "c": 4.428}, "sites": [["Rh", "3f", 0.5, 0, 0], ["Pb", "1a", 0, 0, 0], ["Pb", "2d", "1/3", "2/3", 0.5]]}}, "values": {"volume_Å3_per_atom": 24.08, "density_g_per_cm3": 10.69, "formation_energy_eV_per_atom": -0.017, "band_gap_eV": 0.0, "magnetic_order": "none"}, "measured": ["Measured at an unlisted temperature: a = 5.678 Å and c = 4.428 Å (Zeitschrift für Metallkunde 63, 751, 1972; COD 1537877). The relaxed volume is 16.9% larger."], "notes_on_the_results": {"notes": ["Relaxed RhPb: space group P6/mmm, 6 atoms in the primitive cell, 24.08 Å³ per atom, 10.69 g/cm³", "Neighbours: Rh has 6 Pb (4 at 2.91 and 2 at 2.99 Å) and 4 Rh at 2.99 Å. Pb1 has 6 Rh at 2.99 Å. Pb2 has 6 Rh at 2.91 Å and 3 Pb at 3.45 Å.", "Formation energy: −0.017 eV per atom, from fcc Rh (space group Fm-3m) and fcc Pb (space group Fm-3m).", "Magnetism: no moments. No lower state came from starting with parallel spins.", "Band gap (vdW-DF2): none, so it is a metal. The density of states at the Fermi level, averaged over about 0.1 eV, is 0.47 per eV per atom."]}, "run_times": {"this_calculation": ["VASP, vdW-DF2 single point, 4 runs (6 atoms): from 33 s (36 k-points, spin-polarised, light settings) to 69 s (189 k-points, spin-polarised, light settings) on 16 vCPUs (AMD EPYC), summing to 3.6 min.", "The learned potential PET-OMat, finite-difference Hessian to precondition DFT's relaxation, 2 runs (6 atoms): 8 to 11 s each on 4 vCPUs (AMD EPYC).", "VASP, vdW-DF2 relaxation, 2 runs (6 atoms, 4 steps): 2.7 min (175 k-points) and 3.3 min (441 k-points) on 16 vCPUs (AMD EPYC).", "VASP, vdW-DF2 single point with band energies (6 atoms, 441 k-points, bands at 92 k-points): 1.9 min on 16 vCPUs (AMD EPYC).", "Together these used 3.1 vCPU-hours."]}}